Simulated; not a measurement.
{"formula": "Sc2Pd4InSn", "space_group": "R-3m", "property": "optical response and colour of a metal", "method": {"name": "r²SCAN", "program": "dft", "known_error": "In our tests on 21 metals, its reflectance near 633 nm missed the measured one by 4 percentage points in the median, but by 19 to 28 in copper, TiN and AuAl₂, and in an earlier test by 38 in VN."}, "notes": ["The spectrum is that of independent particles, without local fields or spin–orbit coupling. The free electrons' damping isn't calculated, but taken as 0.1 eV. The transitions between bands are smeared by 0.1 eV, and their lifetimes, which would smooth peaks and dips, are left out.", "A reflectance is a flat surface's at normal incidence, and the colour is that of its mirror reflection in daylight. They and ε are means over polarisations. The film is free-standing and has that mean ε, and the sunlight is AM1.5G. The sphere is far smaller than the wavelength, and a value for a range is a mean over photon energy. The dip is the lowest clear local minimum from 390 to 750 nm, and its place is only rough.", "The lowest plasmon is taken as the first energy at which ε₁ rises through zero with an ε₂ under 2, or under 5 if that zero is sharp. The strongest peak of energy loss can lie far higher. Over 8 eV ε₁ often grazes zero, so the plasmon can be many eV wide, and another zero could have counted. Its energy hasn't been tested against measurement."], "values": {"unscreened_plasma_energy_of_free_electrons_eV": 4.88, "least_unscreened_plasma_energy_over_polarisations_eV": 4.61, "polarisation_of_plasmon_and_onset": "none, as they are those of the mean ε", "lowest_plasmon_eV": 12.56, "interband_onset_eV": null, "reflectance_percent": {"450 nm": 34, "550 nm": 35, "633 nm": 55, "650 nm": 59}, "permittivity_at_633_nm": {"ε1": -4.8, "ε2": 7.7}, "dip_in_reflectance": {"wavelength_nm": 500, "reflectance_percent": 31}, "interband_ε2": {"0.5 eV": 45, "0.75 eV": 32, "1 eV": 23, "1.25 eV": 15, "1.5 eV": 26, "2 eV": 7.2, "3 eV": 11, "5 eV": 12}, "plasmonic_quality_−ε1/ε2_at_633_nm": 0.62, "colour_CIELAB": {"L*": 68, "a*": 15, "b*": 6, "C*": 16}, "sunlight_absorbed_by_an_opaque_piece_percent": 43, "daylight_through_a_10_nm_film_percent": 50, "width_of_hyperbolic_range_eV": 0.0, "absorption_of_a_small_sphere_in_water_um2_per_um3": {"400 to 700 nm": 21, "700 to 1350 nm": 6.2}, "mean_interband_ε2_from_800_to_2500_nm": 26}, "structure": {"cell": {"a": 4.619, "c": 22.645}, "sites": [["Sc", "6c", 0, 0, 0.2505], ["Pd", "6c", 0, 0, 0.1252], ["Pd", "6c", 0, 0, 0.3754], ["In", "3a", 0, 0, 0], ["Sn", "3b", 0, 0, 0.5]], "relaxed_in": "r²SCAN", "starting_structure": "a calculated one from the Alexandria database"}, "ground_state": {"method": "r²SCAN", "program": "dft", "energy_above_hull_meV_per_atom": 0, "magnetic_order": "none"}, "notes_on_the_results": {"notes": ["The free electrons' plasma energy is 4.88 eV (5.0 across c and 4.6 along c). The mean ε₁ first rises through zero at 2.23 eV, but with an ε₂ of 7.0 that is too damped to count as a plasmon. The lowest zero that is sharp, or has little loss, is the plasmon at 12.56 eV.", "Up to 8 eV, the mean ε₂ of the transitions between bands has local peaks of 27 at 1.5 eV, 15 at 3.5 eV, 12 at 4.9 eV and 5.9 at 7.4 eV. It is already over 1 at 0.3 eV, the lowest energy that is looked at, so no onset is given. A clear window, in which it stays under 1 just above the plasmon, is looked for only where the plasmon lies under 5 eV.", "Between 0.5 and 5 eV, a small sphere of it in water absorbs with its most prominent peak at 2.06 eV, where its cross-section for each volume is 30 μm² per μm³ and ε is −2.5 + 6.8i. By 5 eV that cross-section has risen further, to 43. The sphere's plasmon needs ε₁ near −3.5 and a small ε₂."]}, "run_times": {"this_property": ["r²SCAN single point with independent-particle optics (8 atoms, 500 k-points, 72 empty bands): 50 min on 4 vCPUs (AMD EPYC)."]}}